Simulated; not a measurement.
{"formula": "Sc3Ir4Zn", "space_group": "P4/mmm", "property": "relaxed structure and formation energy", "method": {"name": "r²SCAN", "program": "our DFT code", "known_error": "On alloys and other crystals with few anions or none in our tests, it missed measured formation enthalpies by 0.05 eV per atom and volumes by 1.5% on average. Its competing phases and elements may have used one too. Put on one zero, their energies agreed within 0.13 meV per atom in nine of ten, but about one magnetic run in fifty ended in another state."}, "notes": ["A learned potential took the relaxation's first steps, and DFT finished it. No distortion of lower symmetry was looked for, except any that an order of spins or orbitals brings, so the crystal may be unstable against one.", "The values with spin–orbit coupling rest on a further run, with no atom moved. All the others leave it out. In our tests on six compounds, our DFT code and VASP differed by 0.01 eV per atom on average in the coupling's effect on the formation energy.", "The hull is built from a list of measured and predicted phases of these elements, in the same method. Most of those were relaxed by a learned potential and then loosely by DFT, which in a few left the potential's cell as it was.", "In our tests the cohesive energies of 22 transition metals missed by 0.4 eV per atom on average, and a compound carries its elements' errors in proportion.", "The states at the Fermi level are averaged over about 0.1 eV.", "A label such as Sc1 counts that element's sites, in the structure's order."], "values": {"formation_energy_eV_per_atom": -0.914, "energy_above_hull_meV_per_atom": 3, "cohesive_energy_eV_per_atom": 6.17, "band_gap_eV": 0.0, "states_at_fermi_level_per_eV_per_atom": 0.26, "unenhanced_sommerfeld_coefficient_mJ_per_K2_per_mol_of_atoms": 0.6, "density_g_per_cm3": 12.76, "volume_Å3_per_atom": 15.77, "magnetic_order": "none", "formation_energy_with_spin_orbit_eV_per_atom": -0.893, "band_gap_with_spin_orbit_eV": 0.0, "states_at_fermi_level_with_spin_orbit_per_eV_per_atom": 0.25, "dimensions_of_bonding": 3, "is_polar": false, "nearest_neighbours_Å": {"Ir–Zn": 2.66, "Sc–Ir": 2.74}, "neighbours": {"Sc1": "8 Ir at 2.76 Å and 6 Sc (4 at 3.18 and 2 at 3.26 Å)", "Sc2": "8 Ir (4 at 2.74 and 4 at 2.79 Å), 1 Zn at 2.98 Å and 5 Sc (4 at 3.18 and 1 at 3.26 Å)", "Ir1": "8 Sc (4 at 2.76 and 4 at 2.79 Å) and 6 Ir (4 at 3.18 and 2 at 3.22 Å)", "Ir2": "4 Zn at 2.66 Å, 4 Sc at 2.74 Å and 6 Ir (1 at 2.83, 4 at 3.18 and 1 at 3.22 Å)", "Zn": "8 Ir at 2.66 Å and 2 Sc at 2.98 Å"}, "shortest_distances_of_other_pairs_Å": {"Zn–Zn": 3.18}, "lowest_mixture_of_other_formulas": [{"formula": "ScIr", "space_group": "Pm-3m", "share_of_atoms": 0.611, "formation_energy_eV_per_atom": -1.122, "structure_is_from": "the Materials Project"}, {"formula": "ScIr2", "space_group": "P6_3/mmc", "share_of_atoms": 0.208, "formation_energy_eV_per_atom": -0.848, "structure_is_from": "OQMD"}, {"formula": "Ir4Zn9", "space_group": "I4/mmm", "share_of_atoms": 0.181, "formation_energy_eV_per_atom": -0.305, "structure_is_from": "our own calculations"}], "energy_above_that_mixture_meV_per_atom": 3}, "structure": {"cell": {"a": 3.179, "c": 12.484}, "sites": [["Sc", "1a", 0, 0, 0], ["Sc", "2g", 0, 0, 0.261], ["Ir", "2h", 0.5, 0.5, 0.1288], ["Ir", "2h", 0.5, 0.5, 0.3865], ["Zn", "1b", 0, 0, 0.5]], "relaxed_in": "r²SCAN", "before_relaxation": {"source": "a calculated one from the Alexandria database", "space_group": "P4/mmm", "cell": {"a": 3.212, "c": 12.479}, "sites": [["Sc", "1a", 0, 0, 0], ["Sc", "2g", 0, 0, 0.2617], ["Ir", "2h", 0.5, 0.5, 0.1286], ["Ir", "2h", 0.5, 0.5, 0.3851], ["Zn", "1b", 0, 0, 0.5]]}}, "notes_on_the_results": {"notes": ["The formation energy is relative to hcp Sc (ferromagnetic in r²SCAN, unlike the real metal; the moments lower it by about 40 meV per atom), fcc Ir and hcp Zn.", "The ScIr₂ in the mixture lies 37 meV per atom below a measured form, which is in space group Fd-3m (COD 2310175).", "Another structure of this formula, one built by analogy with a form of Sc₃MgIr₄, in space group R-3m, lies 11 meV per atom above the crystal.", "The relaxed crystal is itself among the listed phases, one from Alexandria.", "No lower state came from starting with parallel spins."]}, "run_times": {"relaxation_and_ground_state": ["The learned potential PET-MAD, first guess at the structure, which DFT may not use (8 atoms): 10 s on 4 vCPUs (AMD EPYC).", "Our DFT code, r²SCAN single point, 5 runs (8 atoms): from 3 s (256 k-points, light settings) to 13 s (676 k-points) on 4 vCPUs, summing to 38 s.", "Our DFT code, r²SCAN relaxation, 2 runs (8 atoms): 10 s (288 k-points, 5 steps) and 19 s (676 k-points, 4 steps) on 4 vCPUs (Intel Xeon 6975P-C).", "Our DFT code, r²SCAN single point with band energies (8 atoms, 392 k-points, bands at 198 k-points): 22 s on 4 vCPUs (Intel Xeon 6975P-C).", "Our DFT code, r²SCAN single point with density of states (8 atoms, 243 k-points, 1,944-point k-mesh for the density of states): 16 s on 4 vCPUs (Intel Xeon Platinum 8488C).", "Our DFT code, r²SCAN+SOC single point with density of states (8 atoms, 243 k-points, 1,944-point k-mesh for the density of states): 27 s on 16 vCPUs (AMD EPYC).", "Together these used 15 vCPU-minutes."]}}